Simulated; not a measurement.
{"formula": "Ba2Si3O8", "space_group": "P2_1", "property": "point defect", "of": {"defect": "N on O's site", "site": ["O", "2a", 0.4986, 0.3592, 0.7136]}, "method": {"name": "HSE06 supercell at one k-point, with the atoms relaxed from where r²SCAN left them after a search in PBEsol, and corrected for its size, with r²SCAN's changes of energy in a larger supercell of 208 atoms", "program": "VASP 6.6.1, with our DFT code for the band gap and the permittivities, and pydefect 0.10.1 for the correction", "known_error": "Only two deep acceptors' levels were checked, which were 0.06 and 0.13 eV deeper than measured; those tests had no larger supercell and no relaxation in the hybrid."}, "notes": ["An element's sites are numbered in the order in which the structure lists them.", "The remaining notes are on the crystal's structure and ground state.", "The gap in r²SCAN is typically 20 to 30% too narrow, by our tests."], "caution": "Some of these results are doubtful; see the notes after them.", "values": {"stable_charges": null, "transition_levels": null}, "structure": {"cell": {"a": 12.47, "b": 4.693, "c": 13.992, "beta": 93.49}, "sites": [["Ba", "2a", 0.0819, 0, 0.1107], ["Ba", "2a", 0.083, 0.9547, 0.6112], ["Ba", "2a", 0.356, 0.4678, 0.5308], ["Ba", "2a", 0.3568, 0.4554, 0.0329], ["Si", "2a", 0.1498, 0.0221, 0.3886], ["Si", "2a", 0.1506, 0.9311, 0.8884], ["Si", "2a", 0.2236, 0.4323, 0.7752], ["Si", "2a", 0.224, 0.5289, 0.2758], ["Si", "2a", 0.4715, 0.5256, 0.812], ["Si", "2a", 0.475, 0.5268, 0.3123], ["O", "2a", 0.0293, 0.9531, 0.4153], ["O", "2a", 0.0309, 0.0097, 0.9152], ["O", "2a", 0.1409, 0.6031, 0.8424], ["O", "2a", 0.1469, 0.356, 0.3475], ["O", "2a", 0.184, 0.8576, 0.2898], ["O", "2a", 0.1898, 0.1003, 0.7923], ["O", "2a", 0.213, 0.4494, 0.1659], ["O", "2a", 0.2135, 0.499, 0.6644], ["O", "2a", 0.2352, 0.9539, 0.9787], ["O", "2a", 0.2347, 0.9815, 0.4778], ["O", "2a", 0.3428, 0.49, 0.8272], ["O", "2a", 0.3457, 0.4971, 0.3253], ["O", "2a", 0.4649, 0.9468, 0.5886], ["O", "2a", 0.4657, 0.9443, 0.0901], ["O", "2a", 0.4962, 0.8587, 0.7855], ["O", "2a", 0.4986, 0.3592, 0.7136]], "relaxed_in": "r²SCAN", "starting_structure": "a calculated one from the Materials Project"}, "ground_state": {"method": "r²SCAN", "program": "our DFT code", "energy_above_hull_meV_per_atom": 0, "magnetic_order": "none"}, "notes_on_the_results": {"notes": ["Charges from +1 to −1 were calculated, in a supercell of 104 atoms whose images lie 9.4 Å apart. There, at one mean-value k-point, away from Γ, VASP relaxed 47 defect structures with PBEsol, and then, with r²SCAN, the best at each charge that the defect held. A relaxation stops, often at its first step in the second functional, once it is predicted to gain under 4 meV more in the first or 8 meV in the second, and that gain is counted. One that runs out of steps may have up to 50 meV left. The size correction (after Kumagai and Oba) uses a static permittivity of 6.8 to 10.0 by axis. Each of three sites of O had its own search through the charges. The numbers here are for the site O16, on which the defect costs least in r²SCAN, to within 0.05 eV, at a charge of 0. Of the 16 sites that O has, only three were calculated.", "VASP then relaxed the perfect cell and three of the defect's structures in HSE06, on the same lattice. The perfect cell's atoms moved by up to 0.02 Å, which gained 0.03 eV, and the defect's structures were given the same moves beforehand. The valence-band top is the perfect cell's highest level, moved by r²SCAN's step from its k-point to the true top. The gap of 6.29 eV is HSE06's by our DFT code on r²SCAN's structure, plus the 0.01 eV by which relaxing widened it at the cell's k-point.", "With r²SCAN, VASP also relaxed the states that are stable or nearly so in a larger supercell, of 208 atoms whose images lie 15.6 Å apart, and corrected them likewise. That changed their energies by −0.02 eV at +1, −0.01 eV at 0 and −0.01 eV at −1. HSE06 wasn't run in that cell, and its energies at those charges are given the same changes.", "Its levels in HSE06 aren't settled, since not every run finished soundly.", "Counting from the valence-band top, the study from r²SCAN's energies, in HSE06's gap of 6.28 eV on r²SCAN's structure, has (+1/0) at 0.06 eV; (0/−1) at 2.16 eV.", "These further numbers aren't settled. By HSE06's own states, at 0 and −1, (0/−1) lies 2.10 eV above the valence-band top."]}, "run_times": {"this_property": ["Our DFT code, r²SCAN single point (52 atoms, 12 k-points): 16 s on 16 vCPUs (AMD EPYC).", "Our DFT code, HSE06 single point with band energies (52 atoms, 6 k-points, bands at 6 k-points): 6.8 min on 32 vCPUs (AMD EPYC).", "Our DFT code, r²SCAN single point with band energies (52 atoms, 30 k-points, bands at 4 k-points): 24 s on 16 vCPUs (AMD EPYC).", "Our DFT code, r²SCAN DFPT Γ-point phonons, permittivity and Born charges with their ground state (52 atoms, 12 k-points, further k-points of its own for the field's response): 7.2 min on 16 vCPUs (AMD EPYC).", "pydefect, finite-size charge corrections, 47 runs: 2 to 5 s each on 4 vCPUs, summing to 2.1 min.", "Its runs, timed or not, include those on the perfect crystal, and the semilocal search for the defect's structures."]}}